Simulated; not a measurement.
{"material": "amorphous B₀.₆Nd₀.₄O₁.₅ on GaN", "family": "amorphous insulators on GaN and silicon carbide", "design": {"channel": "GaN", "host": "B", "guest": "Nd", "share": 0.4, "nitrogen": 0}, "what": "one periodic stack of amorphous B₀.₆Nd₀.₄O₁.₅ and GaN(0001), with two interfaces", "formula": "Ga120Nd19B29H18N120O81", "method": "Quenched from the melt with the learned potential PET-MAD, and partly relaxed in r²SCAN (our DFT code) with the channel's inner planes held. The barriers use this stack's line-up, HSE06 edges for the channel, and dielectric-dependent PBE0 edges for the vibrating glass. The channel is two mirrored halves, whose backs are capped with hydrogen and face each other across a gap.", "check_against_measurements": {"summary": "Barriers for holes were compared with 18 photoemission values from three groups, mostly of simple oxides on GaN. A change of insulator within one group's values was 0.63 eV off, against 1.03 eV for predicting no change, but among the metal oxides alone it was hardly better than predicting no change. Barriers for electrons failed the same check (1.6 eV off, no better than no change), and oxynitrides, the interface's own dipole and the other properties are unchecked.", "properties": {"barrier for holes": {"bar": "missed, with an error in a change of 0.63 eV, where 0.5 was allowed and predicting no change gives 1.03", "least_change_taken_as_resolved": "0.65 eV"}}, "failed": {"barrier for electrons": "an error in a change of 1.63 eV, against a bar of 0.50 and 1.60 for predicting no change"}}, "known_limit": "Against 12 measured cases on GaN and SiC, ten of this method's conduction edges were within about 0.8 eV, as often high as low. MgO's was about 3 eV too low, and that of an oxide of Al and Ti 1.5 eV too high. So a change in the barrier for electrons between insulators was no better than predicting none. Where our DFT code holds a lanthanide's 4f shell in the core, it uses pslibrary's PAW files with an added f projector. That projector was set by agreement with VASP, so a repeat in VASP isn't wholly independent.", "caveats": ["The learned potential treated Nd as La. DFT has Nd with its 4f shell in the core, so the edges leave out any 4f levels.", "By our own rule, a cell is partly crystallised if its cations' strongest Bragg peak is over half a perfect crystal's. Glassy ones have 0.15 to 0.4 of it, and some lie between.", "The hybrid's gaps of these glasses can miss those of real films by about 2 eV either way. Silica's is 9.9 eV against a measured 8.9 (Afanas'ev and Stesmans, 2000), and MgO's barriers on GaN are 2.3 eV for holes and 0.1 for electrons, against a measured 1.2 and 2.8 (Supardan and colleagues, 2019)."], "quench_ps": 14.4, "partly_crystallised": false, "strongest_bragg_peak_of_the_cations": 0.164, "barriers_ev": {"electrons": 3.141, "holes": 0.84}, "r2scan_gap_at_one_k_point_ev": 2.362, "largest_force_left_ev_angstrom": 0.235, "structure_from_learned_potential": {"lattice_angstrom": [[9.567, 5.524, 0.0], [-9.567, 5.524, 0.0], [0.0, 0.0, 46.555]], "sites_fractional": [["Ga", 0.9961, 0.4997, 0.6025], ["Ga", 0.1591, 0.8342, 0.6038], ["Ga", 0.9986, 0.9982, 0.6019], ["Ga", 0.1653, 0.3364, 0.6024], ["Ga", 0.3344, 0.6738, 0.6022], ["Ga", 0.3346, 0.1699, 0.6025], ["Ga", 0.5006, 0.5034, 0.6007], ["Ga", 0.6648, 0.8354, 0.6023], ["Ga", 0.4962, 0.9967, 0.603], ["Ga", 0.6589, 0.3306, 0.6017], ["Ga", 0.8241, 0.6637, 0.6013], ["Ga", 0.8355, 0.1698, 0.6018], ["N", 0.1627, 0.6682, 0.5904], ["N", 0.3288, 0.9983, 0.5898], ["N", 0.1657, 0.1685, 0.59], ["N", 0.3319, 0.5035, 0.5898], ["N", 0.4997, 0.8352, 0.5877], ["N", 0.4974, 0.3362, 0.5875], ["N", 0.6636, 0.67, 0.5872], ["N", 0.8345, 0.0031, 0.5892], ["N", 0.6647, 0.1645, 0.5896], ["N", 0.8292, 0.4975, 0.5895], ["N", 0.9933, 0.8294, 0.5883], ["N", 0.9998, 0.3365, 0.5876], ["Ga", 0.1661, 0.6671, 0.5474], ["Ga", 0.3327, 0.9994, 0.5474], ["Ga", 0.1668, 0.1671, 0.5472], ["Ga", 0.3332, 0.5006, 0.547], ["Ga", 0.5004, 0.8338, 0.5465], ["Ga", 0.4997, 0.3337, 0.5462], ["Ga", 0.6665, 0.6675, 0.5461], ["Ga", 0.8334, 0.0002, 0.5469], ["Ga", 0.6663, 0.1658, 0.5471], ["Ga", 0.833, 0.4996, 0.5469], ["Ga", 0.9994, 0.8327, 0.5467], ["Ga", 1.0, 0.3337, 0.5463], ["N", 0.0, 0.5, 0.5331], ["N", 0.1667, 0.8333, 0.5331], ["N", 0.0, 0.0, 0.5331], ["N", 0.1667, 0.3333, 0.5331], ["N", 0.3333, 0.6667, 0.5331], ["N", 0.3333, 0.1667, 0.5331], ["N", 0.5, 0.5, 0.5331], ["N", 0.6667, 0.8333, 0.5331], ["N", 0.5, 0.0, 0.5331], ["N", 0.6667, 0.3333, 0.5331], ["N", 0.8333, 0.6667, 0.5331], ["N", 0.8333, 0.1667, 0.5331], ["Ga", 0.0, 0.5, 0.4911], ["Ga", 0.1667, 0.8333, 0.4911], ["Ga", 0.0, 0.0, 0.4911], ["Ga", 0.1667, 0.3333, 0.4911], ["Ga", 0.3333, 0.6667, 0.4911], ["Ga", 0.3333, 0.1667, 0.4911], ["Ga", 0.5, 0.5, 0.4911], ["Ga", 0.6667, 0.8333, 0.4911], ["Ga", 0.5, 0.0, 0.4911], ["Ga", 0.6667, 0.3333, 0.4911], ["Ga", 0.8333, 0.6667, 0.4911], ["Ga", 0.8333, 0.1667, 0.4911], ["N", 0.1667, 0.6667, 0.4774], ["N", 0.3333, 1.0, 0.4774], ["N", 0.1667, 0.1667, 0.4774], ["N", 0.3333, 0.5, 0.4774], ["N", 0.5, 0.8333, 0.4774], ["N", 0.5, 0.3333, 0.4774], ["N", 0.6667, 0.6667, 0.4774], ["N", 0.8333, 1.0, 0.4774], ["N", 0.6667, 0.1667, 0.4774], ["N", 0.8333, 0.5, 0.4774], ["N", 0.0, 0.8333, 0.4774], ["N", 1.0, 0.3333, 0.4774], ["Ga", 0.1667, 0.6667, 0.4353], ["Ga", 0.3333, 1.0, 0.4353], ["Ga", 0.1667, 0.1667, 0.4353], ["Ga", 0.3333, 0.5, 0.4353], ["Ga", 0.5, 0.8333, 0.4353], ["Ga", 0.5, 0.3333, 0.4353], ["Ga", 0.6667, 0.6667, 0.4353], ["Ga", 0.8333, 1.0, 0.4353], ["Ga", 0.6667, 0.1667, 0.4353], ["Ga", 0.8333, 0.5, 0.4353], ["Ga", 0.0, 0.8333, 0.4353], ["Ga", 1.0, 0.3333, 0.4353], ["N", 0.0, 0.5, 0.4216], ["N", 0.1667, 0.8333, 0.4216], ["N", 0.0, 0.0, 0.4216], ["N", 0.1667, 0.3333, 0.4216], ["N", 0.3333, 0.6667, 0.4216], ["N", 0.3333, 0.1667, 0.4216], ["N", 0.5, 0.5, 0.4216], ["N", 0.6667, 0.8333, 0.4216], ["N", 0.5, 0.0, 0.4216], ["N", 0.6667, 0.3333, 0.4216], ["N", 0.8333, 0.6667, 0.4216], ["N", 0.8333, 0.1667, 0.4216], ["Ga", 0.0, 0.5, 0.3795], ["Ga", 0.1667, 0.8333, 0.3795], ["Ga", 0.0, 0.0, 0.3795], ["Ga", 0.1667, 0.3333, 0.3795], ["Ga", 0.3333, 0.6667, 0.3795], ["Ga", 0.3333, 0.1667, 0.3795], ["Ga", 0.5, 0.5, 0.3795], ["Ga", 0.6667, 0.8333, 0.3795], ["Ga", 0.5, 0.0, 0.3795], ["Ga", 0.6667, 0.3333, 0.3795], ["Ga", 0.8333, 0.6667, 0.3795], ["Ga", 0.8333, 0.1667, 0.3795], ["N", 0.1667, 0.6667, 0.3658], ["N", 0.3333, 1.0, 0.3658], ["N", 0.1667, 0.1667, 0.3658], ["N", 0.3333, 0.5, 0.3658], ["N", 0.5, 0.8333, 0.3658], ["N", 0.5, 0.3333, 0.3658], ["N", 0.6667, 0.6667, 0.3658], ["N", 0.8333, 1.0, 0.3658], ["N", 0.6667, 0.1667, 0.3658], ["N", 0.8333, 0.5, 0.3658], ["N", 0.0, 0.8333, 0.3658], ["N", 1.0, 0.3333, 0.3658], ["H", 0.3333, 1.0, 0.3439], ["H", 0.1667, 0.1667, 0.3439], ["H", 0.3333, 0.5, 0.3439], ["H", 0.5, 0.8333, 0.3439], ["H", 0.6667, 0.6667, 0.3439], ["H", 0.6667, 0.1667, 0.3439], ["H", 0.8333, 0.5, 0.3439], ["H", 0.0, 0.8333, 0.3439], ["H", 1.0, 0.3333, 0.3439], ["Ga", 0.9942, 0.4928, 0.0008], ["Ga", 0.1631, 0.8296, 0.0002], ["Ga", 0.9998, 0.9969, 0.0025], ["Ga", 0.1604, 0.3314, 0.9992], ["Ga", 0.3345, 0.6636, 0.003], ["Ga", 0.3337, 0.1645, 0.9998], ["Ga", 0.4892, 0.4867, 0.9992], ["Ga", 0.6653, 0.8306, 0.9999], ["Ga", 0.4923, 0.9889, 0.9991], ["Ga", 0.6704, 0.3376, 0.9997], ["Ga", 0.8338, 0.666, 0.0022], ["Ga", 0.8298, 0.1573, 0.9988], ["N", 0.164, 0.6627, 0.0131], ["N", 0.3305, 0.9967, 0.013], ["N", 0.1669, 0.1666, 0.0132], ["N", 0.3291, 0.4938, 0.0141], ["N", 0.5016, 0.8317, 0.0149], ["N", 0.5005, 0.3291, 0.0138], ["N", 0.6587, 0.6584, 0.0117], ["N", 0.8319, 0.9944, 0.0144], ["N", 0.6622, 0.1618, 0.0107], ["N", 0.8334, 0.5009, 0.0155], ["N", 0.0002, 0.8316, 0.016], ["N", 0.9922, 0.3249, 0.0139], ["Ga", 0.1657, 0.6663, 0.0557], ["Ga", 0.3331, 0.9998, 0.0555], ["Ga", 0.1672, 0.1673, 0.0556], ["Ga", 0.3328, 0.4985, 0.056], ["Ga", 0.5009, 0.8339, 0.0564], ["Ga", 0.5005, 0.333, 0.0557], ["Ga", 0.6651, 0.6654, 0.0552], ["Ga", 0.8331, 0.9996, 0.0561], ["Ga", 0.6663, 0.1661, 0.0547], ["Ga", 0.8335, 0.5001, 0.0566], ["Ga", 0.0004, 0.8332, 0.057], ["Ga", 0.999, 0.3319, 0.0557], ["N", 0.0, 0.5, 0.0695], ["N", 0.1667, 0.8333, 0.0695], ["N", 0.0, 0.0, 0.0695], ["N", 0.1667, 0.3333, 0.0695], ["N", 0.3333, 0.6667, 0.0695], ["N", 0.3333, 0.1667, 0.0695], ["N", 0.5, 0.5, 0.0695], ["N", 0.6667, 0.8333, 0.0695], ["N", 0.5, 0.0, 0.0695], ["N", 0.6667, 0.3333, 0.0695], ["N", 0.8333, 0.6667, 0.0695], ["N", 0.8333, 0.1667, 0.0695], ["Ga", 0.0, 0.5, 0.1116], ["Ga", 0.1667, 0.8333, 0.1116], ["Ga", 0.0, 0.0, 0.1116], ["Ga", 0.1667, 0.3333, 0.1116], ["Ga", 0.3333, 0.6667, 0.1116], ["Ga", 0.3333, 0.1667, 0.1116], ["Ga", 0.5, 0.5, 0.1116], ["Ga", 0.6667, 0.8333, 0.1116], ["Ga", 0.5, 0.0, 0.1116], ["Ga", 0.6667, 0.3333, 0.1116], ["Ga", 0.8333, 0.6667, 0.1116], ["Ga", 0.8333, 0.1667, 0.1116], ["N", 0.1667, 0.6667, 0.1253], ["N", 0.3333, 1.0, 0.1253], ["N", 0.1667, 0.1667, 0.1253], ["N", 0.3333, 0.5, 0.1253], ["N", 0.5, 0.8333, 0.1253], ["N", 0.5, 0.3333, 0.1253], ["N", 0.6667, 0.6667, 0.1253], ["N", 0.8333, 1.0, 0.1253], ["N", 0.6667, 0.1667, 0.1253], ["N", 0.8333, 0.5, 0.1253], ["N", 0.0, 0.8333, 0.1253], ["N", 1.0, 0.3333, 0.1253], ["Ga", 0.1667, 0.6667, 0.1674], ["Ga", 0.3333, 1.0, 0.1674], ["Ga", 0.1667, 0.1667, 0.1674], ["Ga", 0.3333, 0.5, 0.1674], ["Ga", 0.5, 0.8333, 0.1674], ["Ga", 0.5, 0.3333, 0.1674], ["Ga", 0.6667, 0.6667, 0.1674], ["Ga", 0.8333, 1.0, 0.1674], ["Ga", 0.6667, 0.1667, 0.1674], ["Ga", 0.8333, 0.5, 0.1674], ["Ga", 0.0, 0.8333, 0.1674], ["Ga", 1.0, 0.3333, 0.1674], ["N", 0.0, 0.5, 0.1811], ["N", 0.1667, 0.8333, 0.1811], ["N", 0.0, 0.0, 0.1811], ["N", 0.1667, 0.3333, 0.1811], ["N", 0.3333, 0.6667, 0.1811], ["N", 0.3333, 0.1667, 0.1811], ["N", 0.5, 0.5, 0.1811], ["N", 0.6667, 0.8333, 0.1811], ["N", 0.5, 0.0, 0.1811], ["N", 0.6667, 0.3333, 0.1811], ["N", 0.8333, 0.6667, 0.1811], ["N", 0.8333, 0.1667, 0.1811], ["Ga", 0.0, 0.5, 0.2232], ["Ga", 0.1667, 0.8333, 0.2232], ["Ga", 0.0, 0.0, 0.2232], ["Ga", 0.1667, 0.3333, 0.2232], ["Ga", 0.3333, 0.6667, 0.2232], ["Ga", 0.3333, 0.1667, 0.2232], ["Ga", 0.5, 0.5, 0.2232], ["Ga", 0.6667, 0.8333, 0.2232], ["Ga", 0.5, 0.0, 0.2232], ["Ga", 0.6667, 0.3333, 0.2232], ["Ga", 0.8333, 0.6667, 0.2232], ["Ga", 0.8333, 0.1667, 0.2232], ["N", 0.1667, 0.6667, 0.2369], ["N", 0.3333, 1.0, 0.2369], ["N", 0.1667, 0.1667, 0.2369], ["N", 0.3333, 0.5, 0.2369], ["N", 0.5, 0.8333, 0.2369], ["N", 0.5, 0.3333, 0.2369], ["N", 0.6667, 0.6667, 0.2369], ["N", 0.8333, 1.0, 0.2369], ["N", 0.6667, 0.1667, 0.2369], ["N", 0.8333, 0.5, 0.2369], ["N", 0.0, 0.8333, 0.2369], ["N", 1.0, 0.3333, 0.2369], ["H", 0.3333, 1.0, 0.2588], ["H", 0.1667, 0.1667, 0.2588], ["H", 0.3333, 0.5, 0.2588], ["H", 0.5, 0.8333, 0.2588], ["H", 0.6667, 0.6667, 0.2588], ["H", 0.6667, 0.1667, 0.2588], ["H", 0.8333, 0.5, 0.2588], ["H", 0.0, 0.8333, 0.2588], ["H", 1.0, 0.3333, 0.2588], ["O", 0.848, 0.1239, 0.7003], ["O", 0.4751, 0.287, 0.7644], ["O", 0.8717, 0.9689, 0.8066], ["O", 0.7616, 0.9825, 0.9167], ["B", 0.7444, 0.974, 0.9469], ["O", 0.5214, 0.5255, 0.6408], ["O", 0.8704, 0.7195, 0.9632], ["O", 0.6184, 0.419, 0.8908], ["O", 0.7213, 0.648, 0.7298], ["O", 0.6535, 0.2281, 0.8946], ["O", 0.3408, 0.7743, 0.9211], ["Nd", 0.2261, 0.2219, 0.7586], ["B", 0.9578, 0.3391, 0.7948], ["O", 0.375, 0.2982, 0.8091], ["B", 0.4366, 0.8432, 0.6556], ["O", 0.5865, 0.7372, 0.8028], ["B", 0.3615, 0.3045, 0.9469], ["Nd", 0.3774, 0.5721, 0.6804], ["O", 0.4788, 0.5799, 0.8998], ["B", 0.3823, 0.7947, 0.9489], ["O", 0.0327, 0.8675, 0.7493], ["B", 0.4863, 0.2246, 0.654], ["O", 0.4257, 0.1801, 0.8821], ["O", 0.1692, 0.5208, 0.7029], ["B", 0.5401, 0.8172, 0.8158], ["O", 0.0522, 0.2934, 0.7266], ["O", 0.4631, 0.6555, 0.7329], ["O", 0.93, 0.4076, 0.7101], ["O", 0.1036, 0.1727, 0.807], ["O", 0.0811, 0.4371, 0.806], ["O", 0.6184, 0.297, 0.6403], ["O", 0.9623, 0.7041, 0.868], ["O", 0.9997, 0.9692, 0.6415], ["O", 0.3861, 0.8989, 0.8661], ["O", 0.294, 0.2922, 0.9218], ["O", 0.7998, 0.473, 0.8356], ["O", 0.9032, 0.1924, 0.7961], ["B", 0.9892, 0.2579, 0.8774], ["Nd", 0.043, 0.1508, 0.929], ["Nd", 0.3255, 0.9779, 0.9144], ["O", 0.3621, 0.7464, 0.7646], ["Nd", 0.0391, 0.6341, 0.8163], ["O", 0.7576, 0.5037, 0.6972], ["O", 0.6346, 0.2316, 0.8228], ["B", 0.0488, 0.8473, 0.8688], ["O", 0.8859, 0.6941, 0.7826], ["O", 0.7127, 0.907, 0.868], ["O", 0.651, 0.6365, 0.6814], ["B", 0.4523, 0.5232, 0.8724], ["Nd", 0.7788, 0.755, 0.843], ["O", 0.983, 0.458, 0.6436], ["O", 0.4384, 0.9282, 0.9606], ["O", 0.3554, 0.6754, 0.9637], ["O", 0.4525, 0.8317, 0.6845], ["Nd", 0.78, 0.8413, 0.7643], ["B", 0.5619, 0.2778, 0.8894], ["B", 0.0529, 0.4084, 0.7135], ["B", 0.7122, 0.5949, 0.7033], ["B", 0.8439, 0.4662, 0.9506], ["B", 0.9693, 0.7276, 0.7584], ["B", 0.0327, 0.8768, 0.6551], ["O", 0.7882, 0.7909, 0.8987], ["O", 0.3152, 0.4201, 0.8653], ["O", 0.2136, 0.8006, 0.7909], ["B", 0.3266, 0.8471, 0.7742], ["O", 0.3436, 0.47, 0.7677], ["O", 0.9743, 0.8329, 0.6817], ["O", 0.6516, 0.2029, 0.7299], ["B", 0.007, 0.3444, 0.6434], ["O", 0.3622, 0.1837, 0.6412], ["O", 0.8598, 0.5337, 0.9252], ["O", 0.1407, 0.3658, 0.6418], ["O", 0.2287, 0.061, 0.7269], ["B", 0.3317, 0.7747, 0.8524], ["B", 0.6535, 0.5974, 0.652], ["B", 0.1456, 0.9214, 0.7299], ["O", 0.4976, 0.1971, 0.682], ["O", 0.4475, 0.4404, 0.959], ["B", 0.7495, 0.8876, 0.8947], ["O", 0.5969, 0.9562, 0.8127], ["Nd", 0.8084, 0.9152, 0.6771], ["O", 0.1867, 0.837, 0.7166], ["O", 0.2009, 0.6631, 0.8531], ["O", 0.4215, 0.7474, 0.8336], ["O", 0.0496, 0.915, 0.8439], ["Nd", 0.6538, 0.118, 0.7766], ["O", 0.3531, 0.7133, 0.6415], ["O", 0.0373, 0.3527, 0.9006], ["O", 0.0374, 0.1642, 0.8766], ["O", 0.8874, 0.2111, 0.6416], ["O", 0.4082, 0.982, 0.7652], ["O", 0.6702, 0.8412, 0.6412], ["Nd", 0.7409, 0.4405, 0.7498], ["Nd", 0.2662, 0.5106, 0.9218], ["Nd", 0.225, 0.1594, 0.8527], ["O", 0.3463, 0.1844, 0.9598], ["Nd", 0.7416, 0.2611, 0.6814], ["O", 0.1244, 0.8372, 0.9605], ["B", 0.4763, 0.7701, 0.7487], ["O", 0.6255, 0.422, 0.8014], ["O", 0.7783, 0.6348, 0.6403], ["B", 0.4865, 0.3295, 0.792], ["Nd", 0.6376, 0.0722, 0.8587], ["O", 0.5984, 0.8922, 0.747], ["O", 0.1109, 0.8228, 0.6432], ["O", 0.127, 0.9317, 0.8916], ["O", 0.7083, 0.403, 0.962], ["B", 1.0, 0.8378, 0.9602], ["B", 0.938, 0.1553, 0.7228], ["Nd", 0.6691, 0.5835, 0.9268], ["Nd", 0.0284, 0.6437, 0.6901], ["O", 0.4888, 0.9705, 0.6425], ["B", 0.6884, 0.3727, 0.8211], ["O", 0.9727, 0.6285, 0.7424], ["O", 0.8876, 0.2532, 0.8603], ["Nd", 0.3336, 0.5087, 0.8169], ["O", 0.363, 0.4201, 0.7191], ["O", 0.9554, 0.4646, 0.9625], ["O", 0.0047, 0.9668, 0.9619], ["O", 0.8658, 0.372, 0.7819], ["O", 0.5463, 0.5788, 0.8506], ["O", 0.6702, 0.8486, 0.9599], ["B", 0.3883, 0.5119, 0.7406], ["O", 0.8199, 0.1036, 0.9597], ["B", 0.9625, 0.109, 0.8047], ["Nd", 0.4243, 0.0144, 0.7141], ["Nd", 0.8755, 0.451, 0.8826], ["O", 0.9348, 0.0577, 0.7408], ["O", 0.1431, 0.335, 0.9604]]}, "structure_after_r2scan": {"lattice_angstrom": [[9.567, 5.524, 0.0], [-9.567, 5.524, 0.0], [0.0, 0.0, 46.555]], "sites_fractional": [["Ga", 0.9974, 0.4997, 0.6034], ["Ga", 0.1611, 0.836, 0.6043], ["Ga", 0.0028, 0.0016, 0.6012], ["Ga", 0.1666, 0.3375, 0.6027], ["Ga", 0.3376, 0.6776, 0.604], ["Ga", 0.3392, 0.1729, 0.6036], ["Ga", 0.5039, 0.508, 0.6028], ["Ga", 0.6681, 0.8388, 0.6034], ["Ga", 0.4981, 0.9995, 0.6026], ["Ga", 0.6633, 0.3339, 0.6021], ["Ga", 0.8266, 0.6665, 0.6015], ["Ga", 0.8348, 0.1694, 0.602], ["N", 0.1651, 0.6695, 0.5911], ["N", 0.3299, 0.0005, 0.5897], ["N", 0.1709, 0.1718, 0.5899], ["N", 0.3344, 0.5065, 0.5908], ["N", 0.502, 0.8368, 0.5881], ["N", 0.5012, 0.341, 0.5883], ["N", 0.6652, 0.6725, 0.5876], ["N", 0.8373, 0.005, 0.5889], ["N", 0.6662, 0.167, 0.5893], ["N", 0.8326, 0.5006, 0.5896], ["N", 0.9961, 0.8316, 0.5883], ["N", 0.0002, 0.3368, 0.5877], ["Ga", 0.1665, 0.6672, 0.5479], ["Ga", 0.3326, 0.9998, 0.5476], ["Ga", 0.1678, 0.1678, 0.5474], ["Ga", 0.3339, 0.5014, 0.5478], ["Ga", 0.5006, 0.8337, 0.5469], ["Ga", 0.5, 0.3346, 0.5469], ["Ga", 0.6663, 0.6677, 0.5466], ["Ga", 0.8334, 0.0003, 0.547], ["Ga", 0.6665, 0.1663, 0.5471], ["Ga", 0.8335, 0.5, 0.5472], ["Ga", 0.9996, 0.8327, 0.5467], ["Ga", 1.0, 0.3338, 0.5465], ["N", 0.0, 0.5, 0.5331], ["N", 0.1667, 0.8333, 0.5331], ["N", 0.0, 0.0, 0.5331], ["N", 0.1667, 0.3333, 0.5331], ["N", 0.3333, 0.6667, 0.5331], ["N", 0.3333, 0.1667, 0.5331], ["N", 0.5, 0.5, 0.5331], ["N", 0.6667, 0.8333, 0.5331], ["N", 0.5, 0.0, 0.5331], ["N", 0.6667, 0.3333, 0.5331], ["N", 0.8333, 0.6667, 0.5331], ["N", 0.8333, 0.1667, 0.5331], ["Ga", 0.0, 0.5, 0.4911], ["Ga", 0.1667, 0.8333, 0.4911], ["Ga", 0.0, 0.0, 0.4911], ["Ga", 0.1667, 0.3333, 0.4911], ["Ga", 0.3333, 0.6667, 0.4911], ["Ga", 0.3333, 0.1667, 0.4911], ["Ga", 0.5, 0.5, 0.4911], ["Ga", 0.6667, 0.8333, 0.4911], ["Ga", 0.5, 0.0, 0.4911], ["Ga", 0.6667, 0.3333, 0.4911], ["Ga", 0.8333, 0.6667, 0.4911], ["Ga", 0.8333, 0.1667, 0.4911], ["N", 0.1667, 0.6667, 0.4774], ["N", 0.3333, 1.0, 0.4774], ["N", 0.1667, 0.1667, 0.4774], ["N", 0.3333, 0.5, 0.4774], ["N", 0.5, 0.8333, 0.4774], ["N", 0.5, 0.3333, 0.4774], ["N", 0.6667, 0.6667, 0.4774], ["N", 0.8333, 1.0, 0.4774], ["N", 0.6667, 0.1667, 0.4774], ["N", 0.8333, 0.5, 0.4774], ["N", 0.0, 0.8333, 0.4774], ["N", 1.0, 0.3333, 0.4774], ["Ga", 0.1667, 0.6667, 0.4353], ["Ga", 0.3333, 1.0, 0.4353], ["Ga", 0.1667, 0.1667, 0.4353], ["Ga", 0.3333, 0.5, 0.4353], ["Ga", 0.5, 0.8333, 0.4353], ["Ga", 0.5, 0.3333, 0.4353], ["Ga", 0.6667, 0.6667, 0.4353], ["Ga", 0.8333, 1.0, 0.4353], ["Ga", 0.6667, 0.1667, 0.4353], ["Ga", 0.8333, 0.5, 0.4353], ["Ga", 0.0, 0.8333, 0.4353], ["Ga", 1.0, 0.3333, 0.4353], ["N", 0.0, 0.5, 0.4216], ["N", 0.1667, 0.8333, 0.4216], ["N", 0.0, 0.0, 0.4216], ["N", 0.1667, 0.3333, 0.4216], ["N", 0.3333, 0.6667, 0.4216], ["N", 0.3333, 0.1667, 0.4216], ["N", 0.5, 0.5, 0.4216], ["N", 0.6667, 0.8333, 0.4216], ["N", 0.5, 0.0, 0.4216], ["N", 0.6667, 0.3333, 0.4216], ["N", 0.8333, 0.6667, 0.4216], ["N", 0.8333, 0.1667, 0.4216], ["Ga", 0.0, 0.5, 0.3795], ["Ga", 0.1667, 0.8333, 0.3795], ["Ga", 0.0, 0.0, 0.3795], ["Ga", 0.1667, 0.3333, 0.3795], ["Ga", 0.3333, 0.6667, 0.3795], ["Ga", 0.3333, 0.1667, 0.3795], ["Ga", 0.5, 0.5, 0.3795], ["Ga", 0.6667, 0.8333, 0.3795], ["Ga", 0.5, 0.0, 0.3795], ["Ga", 0.6667, 0.3333, 0.3795], ["Ga", 0.8333, 0.6667, 0.3795], ["Ga", 0.8333, 0.1667, 0.3795], ["N", 0.1667, 0.6667, 0.3658], ["N", 0.3333, 1.0, 0.3658], ["N", 0.1667, 0.1667, 0.3658], ["N", 0.3333, 0.5, 0.3658], ["N", 0.5, 0.8333, 0.3658], ["N", 0.5, 0.3333, 0.3658], ["N", 0.6667, 0.6667, 0.3658], ["N", 0.8333, 1.0, 0.3658], ["N", 0.6667, 0.1667, 0.3658], ["N", 0.8333, 0.5, 0.3658], ["N", 0.0, 0.8333, 0.3658], ["N", 1.0, 0.3333, 0.3658], ["H", 0.3333, 1.0, 0.3439], ["H", 0.1667, 0.1667, 0.3439], ["H", 0.3333, 0.5, 0.3439], ["H", 0.5, 0.8333, 0.3439], ["H", 0.6667, 0.6667, 0.3439], ["H", 0.6667, 0.1667, 0.3439], ["H", 0.8333, 0.5, 0.3439], ["H", 0.0, 0.8333, 0.3439], ["H", 1.0, 0.3333, 0.3439], ["Ga", 0.9948, 0.4913, 0.0008], ["Ga", 0.1622, 0.8272, 0.9999], ["Ga", 0.0005, 0.9949, 0.0018], ["Ga", 0.1632, 0.3316, 0.9993], ["Ga", 0.3342, 0.6628, 0.0023], ["Ga", 0.3348, 0.1645, 0.0], ["Ga", 0.4926, 0.4884, 0.999], ["Ga", 0.6661, 0.8309, 0.9994], ["Ga", 0.4914, 0.9874, 0.9973], ["Ga", 0.671, 0.3366, 0.9986], ["Ga", 0.833, 0.6649, 0.0016], ["Ga", 0.8333, 0.1568, 0.9973], ["N", 0.1642, 0.6611, 0.0133], ["N", 0.331, 0.9952, 0.0126], ["N", 0.1669, 0.1646, 0.0133], ["N", 0.3321, 0.4948, 0.0141], ["N", 0.5018, 0.8319, 0.0143], ["N", 0.5029, 0.33, 0.0138], ["N", 0.6602, 0.6596, 0.012], ["N", 0.8332, 0.9943, 0.0141], ["N", 0.6637, 0.1605, 0.0095], ["N", 0.833, 0.4999, 0.0151], ["N", 0.9991, 0.8298, 0.0159], ["N", 0.9938, 0.3236, 0.0139], ["Ga", 0.1657, 0.666, 0.0556], ["Ga", 0.3333, 0.9994, 0.0551], ["Ga", 0.1668, 0.1668, 0.0554], ["Ga", 0.3332, 0.4987, 0.0558], ["Ga", 0.501, 0.8341, 0.0558], ["Ga", 0.501, 0.3333, 0.0555], ["Ga", 0.6652, 0.6656, 0.055], ["Ga", 0.8333, 0.9996, 0.0557], ["Ga", 0.6664, 0.1657, 0.054], ["Ga", 0.8333, 0.5001, 0.0562], ["Ga", 0.0001, 0.8331, 0.0567], ["Ga", 0.9989, 0.3313, 0.0555], ["N", 0.0, 0.5, 0.0695], ["N", 0.1667, 0.8333, 0.0695], ["N", 0.0, 0.0, 0.0695], ["N", 0.1667, 0.3333, 0.0695], ["N", 0.3333, 0.6667, 0.0695], ["N", 0.3333, 0.1667, 0.0695], ["N", 0.5, 0.5, 0.0695], ["N", 0.6667, 0.8333, 0.0695], ["N", 0.5, 0.0, 0.0695], ["N", 0.6667, 0.3333, 0.0695], ["N", 0.8333, 0.6667, 0.0695], ["N", 0.8333, 0.1667, 0.0695], ["Ga", 0.0, 0.5, 0.1116], ["Ga", 0.1667, 0.8333, 0.1116], ["Ga", 0.0, 0.0, 0.1116], ["Ga", 0.1667, 0.3333, 0.1116], ["Ga", 0.3333, 0.6667, 0.1116], ["Ga", 0.3333, 0.1667, 0.1116], ["Ga", 0.5, 0.5, 0.1116], ["Ga", 0.6667, 0.8333, 0.1116], ["Ga", 0.5, 0.0, 0.1116], ["Ga", 0.6667, 0.3333, 0.1116], ["Ga", 0.8333, 0.6667, 0.1116], ["Ga", 0.8333, 0.1667, 0.1116], ["N", 0.1667, 0.6667, 0.1253], ["N", 0.3333, 1.0, 0.1253], ["N", 0.1667, 0.1667, 0.1253], ["N", 0.3333, 0.5, 0.1253], ["N", 0.5, 0.8333, 0.1253], ["N", 0.5, 0.3333, 0.1253], ["N", 0.6667, 0.6667, 0.1253], ["N", 0.8333, 1.0, 0.1253], ["N", 0.6667, 0.1667, 0.1253], ["N", 0.8333, 0.5, 0.1253], ["N", 0.0, 0.8333, 0.1253], ["N", 1.0, 0.3333, 0.1253], ["Ga", 0.1667, 0.6667, 0.1674], ["Ga", 0.3333, 1.0, 0.1674], ["Ga", 0.1667, 0.1667, 0.1674], ["Ga", 0.3333, 0.5, 0.1674], ["Ga", 0.5, 0.8333, 0.1674], ["Ga", 0.5, 0.3333, 0.1674], ["Ga", 0.6667, 0.6667, 0.1674], ["Ga", 0.8333, 1.0, 0.1674], ["Ga", 0.6667, 0.1667, 0.1674], ["Ga", 0.8333, 0.5, 0.1674], ["Ga", 0.0, 0.8333, 0.1674], ["Ga", 1.0, 0.3333, 0.1674], ["N", 0.0, 0.5, 0.1811], ["N", 0.1667, 0.8333, 0.1811], ["N", 0.0, 0.0, 0.1811], ["N", 0.1667, 0.3333, 0.1811], ["N", 0.3333, 0.6667, 0.1811], ["N", 0.3333, 0.1667, 0.1811], ["N", 0.5, 0.5, 0.1811], ["N", 0.6667, 0.8333, 0.1811], ["N", 0.5, 0.0, 0.1811], ["N", 0.6667, 0.3333, 0.1811], ["N", 0.8333, 0.6667, 0.1811], ["N", 0.8333, 0.1667, 0.1811], ["Ga", 0.0, 0.5, 0.2232], ["Ga", 0.1667, 0.8333, 0.2232], ["Ga", 0.0, 0.0, 0.2232], ["Ga", 0.1667, 0.3333, 0.2232], ["Ga", 0.3333, 0.6667, 0.2232], ["Ga", 0.3333, 0.1667, 0.2232], ["Ga", 0.5, 0.5, 0.2232], ["Ga", 0.6667, 0.8333, 0.2232], ["Ga", 0.5, 0.0, 0.2232], ["Ga", 0.6667, 0.3333, 0.2232], ["Ga", 0.8333, 0.6667, 0.2232], ["Ga", 0.8333, 0.1667, 0.2232], ["N", 0.1667, 0.6667, 0.2369], ["N", 0.3333, 1.0, 0.2369], ["N", 0.1667, 0.1667, 0.2369], ["N", 0.3333, 0.5, 0.2369], ["N", 0.5, 0.8333, 0.2369], ["N", 0.5, 0.3333, 0.2369], ["N", 0.6667, 0.6667, 0.2369], ["N", 0.8333, 1.0, 0.2369], ["N", 0.6667, 0.1667, 0.2369], ["N", 0.8333, 0.5, 0.2369], ["N", 0.0, 0.8333, 0.2369], ["N", 1.0, 0.3333, 0.2369], ["H", 0.3333, 1.0, 0.2588], ["H", 0.1667, 0.1667, 0.2588], ["H", 0.3333, 0.5, 0.2588], ["H", 0.5, 0.8333, 0.2588], ["H", 0.6667, 0.6667, 0.2588], ["H", 0.6667, 0.1667, 0.2588], ["H", 0.8333, 0.5, 0.2588], ["H", 0.0, 0.8333, 0.2588], ["H", 1.0, 0.3333, 0.2588], ["O", 0.8734, 0.1579, 0.6991], ["O", 0.5044, 0.3581, 0.7581], ["O", 0.9271, 0.0161, 0.8036], ["O", 0.8006, 0.9707, 0.9167], ["B", 0.7659, 0.969, 0.9461], ["O", 0.5315, 0.5476, 0.6428], ["O", 0.862, 0.7121, 0.9621], ["O", 0.6455, 0.4043, 0.8866], ["O", 0.7578, 0.6855, 0.73], ["O", 0.622, 0.1791, 0.8917], ["O", 0.3686, 0.7712, 0.9187], ["Nd", 0.2593, 0.2723, 0.7565], ["B", 0.9805, 0.3734, 0.7928], ["O", 0.4014, 0.3176, 0.8047], ["B", 0.4411, 0.861, 0.6564], ["O", 0.6621, 0.7724, 0.8018], ["B", 0.3727, 0.3097, 0.9473], ["Nd", 0.4149, 0.6184, 0.6835], ["O", 0.4956, 0.5643, 0.8985], ["B", 0.3914, 0.7947, 0.9473], ["O", 0.0591, 0.8975, 0.7502], ["B", 0.5019, 0.2313, 0.6545], ["O", 0.4259, 0.1895, 0.8758], ["O", 0.1933, 0.5564, 0.7007], ["B", 0.5962, 0.8389, 0.8124], ["O", 0.081, 0.3279, 0.7247], ["O", 0.495, 0.6987, 0.734], ["O", 0.9555, 0.4411, 0.71], ["O", 0.1444, 0.2332, 0.8074], ["O", 0.0977, 0.4726, 0.8057], ["O", 0.6336, 0.3076, 0.6409], ["O", 0.0069, 0.6992, 0.8653], ["O", 0.0138, 0.9826, 0.6408], ["O", 0.4431, 0.9033, 0.8619], ["O", 0.3082, 0.2979, 0.922], ["O", 0.8156, 0.5074, 0.8329], ["O", 0.935, 0.2289, 0.7931], ["B", 0.0212, 0.2736, 0.8802], ["Nd", 0.0631, 0.1561, 0.93], ["Nd", 0.3804, 0.9802, 0.9044], ["O", 0.3933, 0.8016, 0.7613], ["Nd", 0.0746, 0.6702, 0.8162], ["O", 0.7862, 0.5367, 0.6972], ["O", 0.6966, 0.2551, 0.8276], ["B", 0.0777, 0.8455, 0.8676], ["O", 0.9165, 0.7241, 0.784], ["O", 0.7524, 0.9047, 0.8673], ["O", 0.6741, 0.6675, 0.6822], ["B", 0.4672, 0.5162, 0.8704], ["Nd", 0.7949, 0.7419, 0.8406], ["O", 0.9784, 0.4498, 0.6437], ["O", 0.4421, 0.9287, 0.9584], ["O", 0.3532, 0.6744, 0.9632], ["O", 0.4607, 0.8582, 0.6855], ["Nd", 0.8268, 0.8835, 0.7634], ["B", 0.5631, 0.2622, 0.8839], ["B", 0.0799, 0.4428, 0.7119], ["B", 0.7429, 0.631, 0.7035], ["B", 0.8471, 0.4556, 0.9495], ["B", 0.9974, 0.7575, 0.7595], ["B", 0.0423, 0.8879, 0.6552], ["O", 0.8024, 0.7648, 0.897], ["O", 0.3288, 0.4131, 0.8636], ["O", 0.2561, 0.8465, 0.7942], ["B", 0.3645, 0.8971, 0.7763], ["O", 0.362, 0.5177, 0.7695], ["O", 0.9863, 0.8538, 0.682], ["O", 0.6783, 0.2374, 0.7312], ["B", 0.0019, 0.3358, 0.6434], ["O", 0.3767, 0.1905, 0.642], ["O", 0.8676, 0.5192, 0.9235], ["O", 0.1323, 0.353, 0.6415], ["O", 0.2649, 0.095, 0.7311], ["B", 0.3843, 0.784, 0.846], ["B", 0.6668, 0.6211, 0.653], ["B", 0.1748, 0.956, 0.7315], ["O", 0.5173, 0.2066, 0.6826], ["O", 0.4643, 0.4491, 0.9583], ["B", 0.781, 0.8741, 0.8939], ["O", 0.6455, 0.9787, 0.811], ["Nd", 0.8411, 0.9567, 0.6744], ["O", 0.2119, 0.8741, 0.7161], ["O", 0.2528, 0.6729, 0.8463], ["O", 0.4679, 0.7572, 0.8261], ["O", 0.0548, 0.9106, 0.8446], ["Nd", 0.689, 0.1537, 0.7781], ["O", 0.3614, 0.7263, 0.6433], ["O", 0.0691, 0.3667, 0.903], ["O", 0.0608, 0.1733, 0.8789], ["O", 0.8794, 0.2025, 0.6421], ["O", 0.4495, 0.0353, 0.7692], ["O", 0.6812, 0.8563, 0.642], ["Nd", 0.7681, 0.4722, 0.7484], ["Nd", 0.2917, 0.5122, 0.9229], ["Nd", 0.2324, 0.164, 0.8507], ["O", 0.352, 0.1909, 0.961], ["Nd", 0.7645, 0.2947, 0.6827], ["O", 0.1141, 0.82, 0.9615], ["B", 0.5127, 0.8174, 0.749], ["O", 0.6481, 0.3904, 0.7961], ["O", 0.7867, 0.6485, 0.6402], ["B", 0.5107, 0.3519, 0.7871], ["Nd", 0.6932, 0.0765, 0.8568], ["O", 0.6401, 0.9345, 0.7492], ["O", 0.1154, 0.8275, 0.6438], ["O", 0.1673, 0.9264, 0.8889], ["O", 0.7098, 0.3984, 0.9604], ["B", 0.9957, 0.8287, 0.9598], ["B", 0.9684, 0.189, 0.7208], ["Nd", 0.6768, 0.5638, 0.9251], ["Nd", 0.0538, 0.6756, 0.6932], ["O", 0.4906, 0.983, 0.6418], ["B", 0.7213, 0.3846, 0.8204], ["O", 0.0032, 0.6594, 0.7436], ["O", 0.9213, 0.273, 0.8627], ["Nd", 0.3256, 0.5072, 0.8187], ["O", 0.3789, 0.4628, 0.7211], ["O", 0.9526, 0.4513, 0.9632], ["O", 0.0063, 0.9616, 0.9613], ["O", 0.8862, 0.4006, 0.7798], ["O", 0.5583, 0.5768, 0.8483], ["O", 0.6752, 0.8488, 0.9595], ["B", 0.4101, 0.5569, 0.7426], ["O", 0.8385, 0.1017, 0.9584], ["B", 0.0035, 0.1554, 0.8026], ["Nd", 0.451, 0.0459, 0.7178], ["Nd", 0.8803, 0.4532, 0.879], ["O", 0.9719, 0.091, 0.7375], ["O", 0.1605, 0.3401, 0.9607]]}, "definitions": "The barrier for holes is the channel's valence edge less the insulator's, and that for electrons is the insulator's conduction edge less the channel's. By our own rule, the glass's valence edge passes over one filled level for every 20 anions, which in oxides usually puts it 0.2 to 0.7 eV under the highest, and with nitrogen can put it further. Its conduction edge passes over up to as many empty levels that are spread over fewer than ten atoms.", "run_times": ["r²SCAN and HSE06 on the channel's crystal in our DFT code (4 atoms): 11 s on 16 vCPUs (Intel Xeon).", "melt, quench and vibrations of the glass with PET-MAD, 6 runs (115 atoms): 2,165 to 6,519 s each on 4 vCPUs (AMD EPYC).", "r²SCAN relaxation of the glass in our DFT code, 6 runs (115 atoms): 483 to 1,051 s each on 16 vCPUs (Intel Xeon).", "levels of the glass in our DFT code, once with HSE06 and twice with dielectric-dependent PBE0, 6 runs (115 atoms): 318 to 450 s each on 16 vCPUs (Intel Xeon).", "melt and quench of the insulator on the channel with PET-MAD, 10 runs (297 atoms): 1,228 to 1,714 s each on 16 vCPUs (AMD EPYC).", "r²SCAN relaxation of the stack in our DFT code, 10 runs (387 atoms): 677 to 1,624 s each on 16 vCPUs (Intel Xeon)."]}